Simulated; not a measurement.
{"formula": "Pb3Si2O7", "space_group": "R-3c", "property": "spin–orbit splittings at the band edges", "method": {"name": "r²SCAN with spin–orbit coupling", "program": "dft", "known_error": "In our tests on 11 semiconductors with no atom heavier than tellurium, r²SCAN's split-off energies were typically 5% under the measured ones (in Carrier and Wei, arXiv:cond-mat/0403409), while its gaps are usually too narrow, and its spin splittings have had only one test against measurement (Sakano et al., arXiv:1205.3005)."}, "notes": ["The bands, and so the gap, were made self-consistent with spin–orbit coupling, with no atom moved.", "The crystal has an inversion, which with time reversal keeps every level twofold, so no band's spins are split.", "The remaining notes are on the crystal's structure and ground state.", "The gap in r²SCAN is typically 20 to 30% too narrow, by our tests."], "values": {"r²SCAN_gap_without_the_coupling_eV": 3.11, "r²SCAN_gap_with_the_coupling_eV": 3.03, "valence_top_at": "Γ", "conduction_bottom_at": "Γ", "valence_spin_splitting_meV": 0, "valence_spin_splitting_coefficient_α_eV_Å": 0, "conduction_spin_splitting_meV": 0, "conduction_spin_splitting_coefficient_α_eV_Å": 0}, "structure": {"cell": {"a": 10.263, "c": 38.479}, "sites": [["Pb", "6a", 0, 0, 0.25], ["Pb", "12c", 0, 0, 0.1588], ["Pb", "36f", 0.0344, 0.2775, 0.4621], ["Si", "36f", 0.0037, 0.4026, 0.5485], ["O", "18e", 0.377, 0, 0.25], ["O", "36f", 0.0414, 0.1992, 0.2068], ["O", "36f", 0.0385, 0.468, 0.0591], ["O", "36f", 0.0359, 0.2645, 0.6502]], "relaxed_in": "r²SCAN", "starting_structure": "a measured one from the Crystallography Open Database"}, "ground_state": {"method": "r²SCAN", "program": "dft", "energy_above_hull_meV_per_atom": 0, "magnetic_order": "none"}, "notes_on_the_results": {"notes": ["Without the coupling, neither edge is a threefold level that lies clear of the other bands, so no split-off energy is given."]}, "run_times": {"this_property": ["r²SCAN+SOC single point with band energies (72 atoms, 16 k-points, with a search for the band edges over many further k-points): 66 s on 16 vCPUs (Intel Xeon)."]}}